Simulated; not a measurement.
{"material": "amorphous Ge₂₁Sb₁₇Te₆₂", "family": "selector and phase-change alloys", "design": {"base": "Te", "second": "Ge", "second_percent": 21, "third": "Sb", "third_percent": 17, "fourth": null, "fourth_percent": 0}, "nominal_atomic_percent": {"Ge": 21.0, "Sb": 17.0, "Te": 62.0}, "method": "One cell of this glass, which learned potentials quenched from the melt and DFT then relaxed. One cell's values scatter about the glass's. The melts were cooled under a load, which was chosen to bring six trial glasses near their measured densities. So fast a quench leaves more disorder than a real glass has, and the composition may really crystallise or unmix. VASP then calculated the cells in r²SCAN+rVV10 at one k-point, without spin. A cell counts as relaxed if no force is over 0.15 eV/Å. A learned potential proposes how the ions follow a strain or a field, and directions in which it slides are pinned. That can leave one cell's modulus a fifth too high. The moduli are Voigt's averages, an upper bound. Neighbours are counted within 0.4 Å of the sum of their covalent radii but not across four-membered rings, and their means are over the atoms. The mean bond length averages each kind of bond's median. The formation energy is from the elements' crystals and molecules, whose runs had their own cutoff and k-meshes, with no correction. The electrons' responses are plain r²SCAN's. The spectrum is of independent electrons on a finer mesh, with the empty bands raised by HSE06's shift. Tauc's line is fitted where α is 100,000 to 400,000 per cm. The index is at 1550 nm, from that spectrum alone. The index leaves out the defects' absorption, below the Tauc gap or under 0.25 eV in r²SCAN. A nearly gapless cell's index can be a fifth from the others'.", "check_against_measurements": {"summary": "Against measurements on chalcogenide films and glasses, this method's mean error, and its root-mean-square error in a change, were: density 3% low and 4% (32 cases, and 1 with no value); Young's modulus 14% low and 20% (32 cases); index 7% high and 11% (18 cases); dielectric constant κ 4% high and 24% (8 cases, and 2 with no value); Tauc gap 22% low and 29% (27 cases). Over amorphous materials of all sorts, they were 1% high and 2% for 50 bond lengths, and 1% high and 13% for 53 coordination numbers. Between like materials the Tauc gap did no better than predicting no change. There were too few cases to judge dielectric constant κ. No formation energy or thermal conductivity was compared.", "properties": {"density": {"bar": "met", "least_change_taken_as_resolved": "10%"}, "Young's modulus": {"bar": "missed, with an error in a change of 20%, against a bar of 13% and 44% for predicting no change", "least_change_taken_as_resolved": "22%"}, "refractive index": {"bar": "missed, with an error in a change of 11%, against a bar of 3.5% and 22% for predicting no change", "least_change_taken_as_resolved": "13%"}, "mean bond length": {"bar": "missed, with an error in a change of 2.7% among films, against a bar of 2% and 22% for predicting no change", "least_change_taken_as_resolved": "4%"}, "mean coordination number": {"bar": "missed, with an error in a change of 13% (15% among films), against a bar of 10% and 69% for predicting no change", "least_change_taken_as_resolved": "17%"}}, "failed": {"Tauc gap, between like materials": "an error in a change of 29%, against a bar of 9% and 24% for predicting no change"}}, "atoms_in_the_cell": {"Ge": 21, "Sb": 16, "Te": 61}, "density_g_per_cm3": 5.702, "youngs_modulus_gpa": 23.457, "mean_coordination": 2.694, "mean_bond_length_angstrom": 2.792, "formation_energy_ev_per_atom": 0.033, "refractive_index": 5.052, "tauc_gap_ev": 0.491, "bulk_modulus_gpa": 17.714, "shear_modulus_gpa": 9.168, "hse06_gap_between_levels_at_gamma_ev": 0.68, "failures": ["It gave no response to a field. Its gap in r²SCAN is under 0.25 eV, which is too narrow for a finite field."], "structure_from_the_learned_potential": {"cubic_cell_side_angstrom": 14.69, "positions_angstrom": {"Ge": [[13.864, 7.031, 12.108], [1.315, 7.372, 0.664], [10.183, 1.118, 5.621], [5.179, 1.566, 10.701], [12.182, 8.706, 1.328], [12.793, 5.518, 3.843], [13.678, 7.749, 4.558], [12.098, 7.588, 8.168], [3.244, 5.887, 12.769], [2.431, 0.025, 7.563], [5.274, 12.32, 0.634], [7.484, 6.732, 2.623], [0.128, 14.414, 0.376], [5.362, 5.661, 9.176], [8.93, 1.548, 12.467], [2.089, 12.171, 7.652], [12.11, 14.261, 11.711], [9.611, 12.462, 8.207], [6.753, 14.511, 7.302], [6.745, 12.936, 4.009], [1.706, 13.397, 11.423]], "Sb": [[6.344, 8.417, 6.118], [12.86, 3.963, 6.832], [11.061, 4.149, 10.646], [13.299, 14.534, 7.568], [2.434, 3.36, 1.403], [6.887, 2.55, 1.526], [4.983, 4.849, 5.076], [0.866, 13.695, 4.03], [2.451, 9.704, 12.282], [10.217, 8.146, 11.949], [11.14, 0.621, 1.506], [8.316, 10.044, 1.577], [7.178, 13.093, 11.568], [5.03, 10.064, 10.961], [8.54, 8.98, 8.268], [7.436, 5.013, 12.797]], "Te": [[6.99, 3.533, 10.232], [14.219, 8.938, 14.274], [8.456, 0.164, 9.258], [1.848, 7.349, 10.819], [4.315, 1.974, 3.428], [11.548, 2.362, 3.83], [7.139, 5.755, 6.794], [9.271, 6.555, 9.609], [6.525, 10.771, 13.362], [10.912, 2.196, 7.933], [9.299, 3.123, 14.63], [6.399, 0.753, 13.174], [4.668, 1.477, 7.694], [8.79, 10.701, 10.466], [1.014, 1.404, 5.807], [12.897, 13.2, 2.12], [1.456, 7.828, 3.299], [1.108, 11.198, 9.89], [7.022, 11.989, 6.647], [10.8, 10.208, 14.468], [12.927, 2.032, 11.534], [4.731, 12.838, 10.184], [7.569, 7.516, 0.184], [8.009, 4.341, 3.468], [5.581, 10.672, 2.758], [12.602, 9.067, 10.702], [9.292, 12.549, 3.04], [14.523, 8.189, 6.965], [13.255, 2.091, 0.129], [12.112, 12.788, 9.541], [3.476, 14.455, 1.834], [3.405, 10.671, 5.978], [7.692, 13.77, 1.055], [11.014, 5.867, 5.901], [5.595, 6.939, 11.571], [0.889, 0.623, 9.618], [0.682, 5.089, 14.333], [14.493, 12.163, 6.299], [0.862, 10.92, 2.392], [4.273, 8.279, 8.154], [1.528, 5.014, 4.059], [14.042, 12.938, 12.879], [7.626, 1.251, 5.221], [10.787, 9.825, 6.918], [3.112, 3.17, 11.517], [5.04, 7.221, 3.536], [3.659, 13.245, 4.848], [0.078, 2.219, 2.582], [2.935, 4.322, 8.916], [3.655, 8.173, 14.592], [10.078, 13.857, 13.29], [11.379, 5.652, 13.054], [11.354, 6.317, 1.73], [11.042, 13.396, 5.843], [2.825, 6.293, 6.377], [8.945, 8.47, 3.933], [5.362, 4.391, 14.667], [2.35, 11.98, 0.303], [2.664, 1.168, 14.116], [13.442, 5.109, 9.431], [12.615, 9.95, 3.609]]}}, "structure_relaxed_by_dft": {"cubic_cell_side_angstrom": 14.856, "positions_angstrom": {"Ge": [[14.077, 7.153, 12.249], [1.326, 7.609, 0.645], [10.336, 1.148, 5.694], [5.454, 1.354, 10.664], [12.279, 8.933, 1.113], [12.9, 5.682, 3.667], [13.768, 7.944, 4.401], [12.211, 7.668, 8.101], [3.248, 6.012, 12.85], [2.426, 14.776, 7.748], [5.386, 12.601, 0.569], [7.444, 6.697, 2.562], [0.177, 14.733, 0.491], [5.549, 5.215, 9.516], [9.072, 1.564, 12.72], [2.098, 12.265, 7.808], [12.326, 14.507, 11.918], [9.831, 12.532, 8.232], [6.969, 14.622, 7.43], [6.725, 13.084, 4.041], [1.778, 13.742, 11.626]], "Sb": [[6.325, 8.513, 6.451], [13.026, 3.998, 6.743], [11.29, 4.156, 10.714], [13.388, 14.643, 7.695], [2.377, 3.671, 1.658], [6.845, 2.53, 1.737], [5.09, 4.798, 5.108], [0.801, 13.828, 4.206], [2.62, 9.905, 12.325], [10.352, 8.269, 11.961], [11.359, 0.725, 1.505], [8.283, 10.113, 1.75], [7.345, 13.088, 11.885], [5.235, 10.009, 10.953], [8.691, 9.008, 8.259], [7.729, 4.982, 13.368]], "Te": [[7.268, 3.299, 10.009], [14.429, 9.151, 14.255], [8.648, 14.855, 9.402], [1.751, 7.555, 10.992], [4.32, 2.121, 3.524], [11.603, 2.505, 3.905], [6.94, 5.808, 7.198], [9.458, 6.615, 9.547], [6.608, 10.826, 13.616], [11.106, 2.271, 7.961], [9.365, 3.135, 0.112], [6.557, 0.628, 13.426], [4.757, 1.241, 7.84], [8.809, 10.755, 10.433], [1.086, 1.304, 5.956], [13.004, 13.398, 1.956], [1.404, 8.284, 3.243], [1.158, 11.474, 10.146], [7.138, 12.15, 6.627], [10.765, 10.36, 14.471], [13.135, 2.171, 11.876], [4.944, 12.836, 10.373], [7.85, 7.407, 0.056], [8.124, 4.396, 3.561], [5.572, 10.915, 2.73], [12.787, 9.097, 10.75], [9.276, 12.434, 3.073], [14.596, 8.281, 6.834], [13.506, 2.252, 0.233], [12.227, 12.948, 9.738], [3.409, 14.735, 1.902], [3.475, 10.745, 6.213], [7.921, 13.971, 1.001], [11.194, 5.947, 5.839], [5.698, 6.804, 11.644], [0.811, 0.649, 9.721], [0.546, 5.281, 14.718], [14.64, 12.236, 6.465], [0.594, 11.105, 2.238], [4.167, 8.624, 8.398], [1.291, 5.218, 4.208], [14.323, 13.258, 13.092], [7.751, 1.366, 5.461], [10.837, 9.93, 6.799], [3.439, 2.975, 11.535], [4.984, 7.053, 3.429], [3.547, 13.294, 4.84], [0.067, 2.391, 2.756], [3.096, 4.341, 9.071], [3.734, 8.179, 14.636], [10.299, 14.113, 13.56], [11.35, 5.704, 13.069], [11.378, 6.58, 1.648], [11.262, 13.603, 5.801], [2.836, 6.177, 6.337], [8.835, 8.388, 4.025], [5.406, 4.221, 14.851], [2.362, 12.201, 0.301], [2.644, 1.469, 14.494], [13.559, 5.233, 9.326], [12.612, 10.13, 3.457]]}}, "run_times": ["melt and quench on a learned NEP in LAMMPS, and an anneal on PET-MAD-S 1.6, 6 runs (98 to 105 atoms): 715 to 1,763 s each on 4 vCPUs (AMD EPYC, Intel Xeon).", "r²SCAN+rVV10 relaxation in VASP, 5 runs (98 to 105 atoms): 832 to 2,387 s each on 16 vCPUs (AMD EPYC, Intel Xeon).", "r²SCAN response to a field in VASP, with no result, 3 runs: 114 to 2,984 s each on 16 vCPUs (AMD EPYC, Intel Xeon).", "r²SCAN+rVV10 elastic constants in VASP, 5 runs (98 to 105 atoms): 997 to 1,339 s each on 16 vCPUs (AMD EPYC, Intel Xeon).", "HSE06 levels in VASP, 4 runs (98 to 105 atoms): 158 to 240 s each on 16 vCPUs (AMD EPYC, Intel Xeon).", "r²SCAN optical spectrum in VASP, 4 runs (98 to 105 atoms): 575 to 975 s each on 16 vCPUs (AMD EPYC, Intel Xeon).", "r²SCAN response to a field in VASP (102 atoms): 5,441 s on 16 vCPUs (Intel Xeon)."]}